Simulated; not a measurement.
{"formula": "ScGe2", "space_group": "Cmcm", "property": "phonon-limited electrical resistivity", "method": {"name": "Harmonic phonons and their coupling to the electrons by linear response in r²SCAN, without spin–orbit coupling, and then the Boltzmann equation, whose result our own script scales to the converged plasma energy", "program": "dft", "known_error": "In our tests it gave 0.35 to 1.6 times the measured resistivities of 37 compounds, and typically 0.85 times."}, "notes": ["The mesh of phonons stands for a supercell 11 Å wide. The electrons' smearing of 0.4 eV, with which the phonons were calculated, can hide a weak charge-density wave. For the sums over the Fermi surface, the phonons and their coupling were interpolated onto a much denser mesh.", "The resistivity that is given without an axis is the inverse of the conductivity's mean over directions, the mean free path is a mean too, and the plasma energy a root mean square.", "In our tests on 20 superconductors, λ in r²SCAN was typically 1.5 times the value inferred from experiment."], "caution": "Some of these results are doubtful; see the notes after them.", "values": {"resistivity_300K_microohm_cm": 19, "resistivity_by_axis_300K_microohm_cm": {"a": 19, "b": 33, "c": 14}, "resistivity_rise_300K_percent_per_K": 0.36, "resistivity_77K_microohm_cm": 2.9, "resistivity_of_8nm_wire_along_best_of_three_axes_300K_microohm_cm": 24, "current_weighted_mean_free_path_300K_nm": 7.0, "drude_lifetime_300K_fs": 8.2, "electronic_thermal_conductivity_by_wiedemann_franz_300K_W_per_m_K": 38, "plasma_energy_eV": 5.6, "plasma_energy_by_axis_eV": {"a": 5.6, "b": 4.2, "c": 6.6}, "root_mean_square_fermi_speed_1e6_m_per_s": 0.77, "states_of_both_spins_at_fermi_level_per_eV_per_atom": 0.37, "electron_phonon_coupling_lambda": 0.5, "transport_electron_phonon_coupling": 0.53, "phonon_energy_below_which_half_of_the_transport_coupling_lies_meV": 17, "phonon_energy_below_which_half_of_the_resistivity_at_77K_lies_meV": 15}, "structure": {"cell": {"a": 3.862, "b": 15.099, "c": 3.786}, "sites": [["Sc", "4c", 0, 0.103, 0.25], ["Ge", "4c", 0, 0.4444, 0.25], ["Ge", "4c", 0, 0.7482, 0.25]], "relaxed_in": "r²SCAN", "starting_structure": "a calculated one from the Materials Project"}, "ground_state": {"method": "r²SCAN", "program": "dft", "energy_above_hull_meV_per_atom": 21, "magnetic_order": "none"}, "notes_on_the_results": {"notes": ["In μΩ cm, the resistivity is 1207 times the transport coupling, λ_tr, over the square of the plasma energy in eV, times 0.96 for how fully 300 K excites the phonons, and times 0.99 for the rest: the current favours the states that scatter least, and the bands change within kT of the Fermi level. The rise with temperature and the value at 77 K are by Ziman's formula, which at 77 K lay 10 to 80% above the full Boltzmann equation in our tests.", "The wire is a square one along c, the best of three directions at right angles, whose walls scatter every electron diffusely. Wires in other directions may differ: in our two tests on cubic metals, they gave up to 7% more in NiAl, and about twice as much in ReO₃.", "The mean free path isn't scaled to the converged plasma energy, and its convergence with the mesh for the Fermi surface wasn't checked. With an eighth of the points on the mesh for the Fermi surface, the resistivity comes out 1% higher, and the wire's differs by 2%. The full mesh's density of states is within 3% of the converged one. The phonons' own mesh wasn't refined. The phonons were calculated directly at none of the wavevectors that would double the primitive cell, so an instability there could be missed.", "The remaining notes are on the crystal's structure and ground state.", "An estimate puts this formula's other structure higher. It rests on a stored DFT result in the DFT code's r²SCAN."]}, "run_times": {"this_property": ["r²SCAN single point, 2 runs (6 atoms): 5 s (72 k-points) and 12 s (800 k-points) on 4 vCPUs (AMD EPYC).", "r²SCAN relaxation (6 atoms, 384 k-points, 5 steps): 14 s on 4 vCPUs (AMD EPYC).", "r²SCAN relaxation (6 atoms, 800 k-points, 5 steps): 10 s on 16 vCPUs (AMD EPYC).", "r²SCAN DFPT electron–phonon coupling with its ground state, Boltzmann resistivity and Eliashberg equations (6 atoms, 405 k-points, 15-point q-mesh, 7,680-point fine k- and q-mesh): 59 min on 60 vCPUs (Intel Xeon).", "Together these used 59 vCPU-hours."]}}